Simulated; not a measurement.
{"formula": "Ca2MgPt3", "space_group": "R-3m", "property": "optical response and colour of a metal", "method": {"name": "r²SCAN", "program": "dft", "known_error": "In our tests on 21 metals, its reflectance near 633 nm missed the measured one by 4 percentage points in the median, but by 19 to 28 in copper, TiN and AuAl₂, and in an earlier test by 38 in VN."}, "notes": ["The spectrum is that of independent particles, without local fields or spin–orbit coupling. The free electrons' damping isn't calculated, but taken as 0.1 eV. The transitions between bands are smeared by 0.1 eV, and their lifetimes, which would smooth peaks and dips, are left out.", "The lowest plasmon is taken as the first energy at which ε₁ rises through zero with an ε₂ under 2, or under 5 if that zero is sharp. The strongest peak of energy loss can lie far higher. Over 8 eV ε₁ often grazes zero, so the plasmon can be many eV wide, and another zero could have counted. Its energy hasn't been tested against measurement."], "values": {"unscreened_plasma_energy_of_free_electrons_eV": 4.29, "least_unscreened_plasma_energy_over_polarisations_eV": 4.02, "polarisation_of_plasmon_and_onset": "along c", "lowest_plasmon_eV": 9.02, "interband_onset_eV": null, "reflectance_percent": {"450 nm": 45, "550 nm": 48, "633 nm": 57, "650 nm": 58}, "permittivity_at_633_nm": {"ε1": -1.1, "ε2": 16}, "dip_in_reflectance": {"wavelength_nm": 460, "reflectance_percent": 44}, "interband_ε2": {"0.5 eV": 43, "0.75 eV": 64, "1 eV": 32, "1.25 eV": 22, "1.5 eV": 14, "2 eV": 16, "3 eV": 9.0, "5 eV": 4.9}, "plasmonic_quality_−ε1/ε2_at_633_nm": 0.07, "colour_CIELAB": {"L*": 76, "a*": 6, "b*": 5, "C*": 8}, "sunlight_absorbed_by_an_opaque_piece_percent": 40, "daylight_through_a_10_nm_film_percent": 40, "width_of_hyperbolic_range_eV": 0.0, "absorption_of_a_small_sphere_in_water_um2_per_um3": {"400 to 700 nm": 20, "700 to 1350 nm": 6.0}, "mean_interband_ε2_from_800_to_2500_nm": 36}, "structure": {"cell": {"a": 5.635, "c": 12.504}, "sites": [["Ca", "6c", 0, 0, 0.3756], ["Mg", "3a", 0, 0, 0], ["Pt", "9d", 0.5, 0, 0.5]], "relaxed_in": "r²SCAN", "starting_structure": "a calculated one from the Alexandria database"}, "ground_state": {"method": "r²SCAN", "program": "dft", "energy_above_hull_meV_per_atom": 0, "magnetic_order": "none"}, "notes_on_the_results": {"notes": ["A reflectance is a flat surface's at normal incidence, and the colour is that of its mirror reflection in daylight. They and ε are means over polarisations. The film is free-standing, and the sunlight is AM1.5G. The sphere is far smaller than the wavelength, and a value for a range is a mean over photon energy. The dip is the lowest clear local minimum from 390 to 750 nm, and its place is only rough.", "The crystal is so anisotropic that the film is calculated from the whole tensor of ε, and not from its mean. The film's value is the daylight that passes through flat grains which are much wider than the wavelength, averaged over all their orientations, for unpolarised light that falls face on. A single crystal 10 nm thick would pass 21 to 46%, depending on its orientation. A film whose grains are far smaller than its thickness would pass 33%, by Bruggeman's effective medium. We haven't tested either model of the grains against a measured film, and grains of a size between them can give a value outside both.", "The free electrons' plasma energy is 4.29 eV (4.0 across c and 4.8 along c). The plasmon is given for light polarised along c, where the crystal conducts best. That polarisation's ε₁ first rises through zero at 2.27 eV, but with an ε₂ of 2.8 that is too damped to count as a plasmon. With such a loss a zero counts only if its width is under a fifth of its energy, and this one's width is 0.46 eV. The lowest zero that is sharp, or has little loss, is the plasmon at 9.02 eV.", "Up to 8 eV, the mean ε₂ of the transitions between bands has local peaks of 65 at 0.7 eV, 6.7 at 5.4 eV and 4.8 at 7.0 eV. For light polarised along c, the ε₂ of the transitions between bands is already over 1 at 0.3 eV, the lowest energy that is looked at, so no onset is given. A clear window, in which it stays under 1 just above the plasmon, is looked for only where the plasmon lies under 5 eV.", "At 633 nm, by axis, ε is 0.40 + 23i across c and −4.2 + 3.5i along c. Depending on the polarisation, it reflects 55% across c and 61% along c, a contrast of 5 points by the unrounded values.", "Between 0.5 and 5 eV, a small sphere of it in water absorbs with its most prominent peak at 4.57 eV, where its cross-section for each volume is 82 μm² per μm³ and ε is −1.7 + 4.4i for the polarisation that absorbs most. The sphere's plasmon needs ε₁ near −3.5 and a small ε₂.", "From 2.28 eV to 3.60 eV, ε₁ is negative for one polarisation and positive for another, and that is the widest of several such stretches. But to count as hyperbolic it has to be larger in size than ε₂ in both, and no such range is 0.05 eV wide. Within that stretch it comes nearest at 3.36 eV, where ε is −4.5 + 8.4i across c and 8.4 + 12i along c."]}, "run_times": {"this_property": ["r²SCAN single point with independent-particle optics (6 atoms, 8×8×8 k-mesh, 102 bands, k·p interpolation between the k-points): 55 s on 4 vCPUs (AMD EPYC)."]}}